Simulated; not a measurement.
{"series": "Ions by the loss of X from CClIX2, in the gas", "what_changes": "the ligand X", "about": "These values are gathered from the members' own records, and the series may have further members that aren't given here. A pair of members is compared in the methods that have both. The methods disagree on it if two put it in opposite orders, each by more than any stated margin, and it's otherwise too close to tell if one is within that margin. Signs are counted likewise. A percentage is null where the mean size is within the margin. Agreement between methods doesn't show that they're right.", "quantities": [{"quantity": "the threshold at 0 K of dissociative attachment, with the electron on what is lost, in eV", "methods_and_checks": ["A threshold is the least energy that an electron has to bring for the parts at rest, with no barrier or resonance calculated, and a negative one means that the step gives out energy. Single points in PySCF, in a triple-zeta basis with diffuse functions (quadruple zeta for CCSD(T)), on ωB97X-D3(BJ) structures, with a shared spin–orbit shift and, unless the value is vertical, zero-point energy. A member may never have been made. Each ion has the lowest form that any start reached. Other isomers weren't searched for, and may lie lower. Thresholds of attachment aren't checked against measurements."], "members": [{"member": "e⁻ + CH2ClI → CHClI + H⁻ (X = H)", "ωB97M-V": 3.31, "PBE0-D3(BJ)": 3.32, "r²SCAN-D4": 3.15, "B2GP-PLYP-D3(BJ)": 3.49, "CCSD(T)": 3.35}, {"member": "e⁻ + CF2ClI → CFClI + F⁻ (X = F)", "ωB97M-V": 1.52, "PBE0-D3(BJ)": 1.43, "r²SCAN-D4": 1.38, "B2GP-PLYP-D3(BJ)": 1.34, "CCSD(T)": 1.45}, {"member": "e⁻ + CClBr2I → CClBrI + Br⁻ (X = Br)", "ωB97M-V": -1.04, "PBE0-D3(BJ)": -1.13, "r²SCAN-D4": -1.27, "B2GP-PLYP-D3(BJ)": -1.02, "CCSD(T)": -1.04}], "agreement": {"margin": 0.05, "all methods": {"on_each_member's_sign": {"agree": 3, "disagree": 0}, "on_each_pair's_order": {"agree": 3, "disagree": 0}}, "PBE0-D3(BJ) against ωB97M-V": {"on_each_member's_sign": {"agree": 3, "disagree": 0}, "on_each_pair's_order": {"agree": 3, "disagree": 0}, "mean_difference": -0.0567, "mean_absolute_difference_as_percent_of_the_mean_size": 3.2, "mean_absolute_difference_in_changes_between_members_as_percent_of_their_mean_size": 2.3}, "r²SCAN-D4 against ωB97M-V": {"on_each_member's_sign": {"agree": 3, "disagree": 0}, "on_each_pair's_order": {"agree": 3, "disagree": 0}, "mean_difference": -0.177, "mean_absolute_difference_as_percent_of_the_mean_size": 9.0, "mean_absolute_difference_in_changes_between_members_as_percent_of_their_mean_size": 2.1}, "B2GP-PLYP-D3(BJ) against ωB97M-V": {"on_each_member's_sign": {"agree": 3, "disagree": 0}, "on_each_pair's_order": {"agree": 3, "disagree": 0}, "mean_difference": 0.00667, "mean_absolute_difference_as_percent_of_the_mean_size": 6.5, "mean_absolute_difference_in_changes_between_members_as_percent_of_their_mean_size": 8.3}, "CCSD(T) against ωB97M-V": {"on_each_member's_sign": {"agree": 3, "disagree": 0}, "on_each_pair's_order": {"agree": 3, "disagree": 0}, "mean_difference": -0.01, "mean_absolute_difference_as_percent_of_the_mean_size": 1.9, "mean_absolute_difference_in_changes_between_members_as_percent_of_their_mean_size": 2.5}}}, {"quantity": "the threshold at 0 K of dissociative ionisation, in eV", "methods_and_checks": ["A threshold is the least energy that an electron has to bring for the parts at rest, with no barrier or resonance calculated, and a negative one means that the step gives out energy. Single points in PySCF, in a triple-zeta basis with diffuse functions (quadruple zeta for CCSD(T)), on ωB97X-D3(BJ) structures, with a shared spin–orbit shift and, unless the value is vertical, zero-point energy. A member may never have been made. Each ion has the lowest form that any start reached. Other isomers weren't searched for, and may lie lower. The check that follows covers only the members that are marked as within it. On 16 measured thresholds of dissociative ionisation (of halomethanes, three hydrides and three carbonyls), ωB97M-V is off by a mean of 0.25 eV (2.1%), which passes the limit of 3% that was set beforehand, as do its trends."], "members": [{"member": "e⁻ + CH2ClI → CHClI⁺ + H + 2 e⁻ (X = H)", "note": "It's within the check.", "ωB97M-V": 12.06, "PBE0-D3(BJ)": 11.95, "r²SCAN-D4": 11.88, "B2GP-PLYP-D3(BJ)": 11.93, "CCSD(T)": 12.05}, {"member": "e⁻ + CF2ClI → CFClI⁺ + F + 2 e⁻ (X = F)", "note": "It's within the check.", "ωB97M-V": 12.69, "PBE0-D3(BJ)": 12.58, "r²SCAN-D4": 12.59, "B2GP-PLYP-D3(BJ)": 12.55, "CCSD(T)": 12.67}, {"member": "e⁻ + CClBr2I → CClBrI⁺ + Br + 2 e⁻ (X = Br)", "note": "It's within the check.", "ωB97M-V": 9.92, "PBE0-D3(BJ)": 9.89, "r²SCAN-D4": 9.78, "B2GP-PLYP-D3(BJ)": 9.88, "CCSD(T)": 9.97}], "agreement": {"margin": 0.05, "all methods": {"on_each_member's_sign": {"agree": 3, "disagree": 0}, "on_each_pair's_order": {"agree": 3, "disagree": 0}}, "PBE0-D3(BJ) against ωB97M-V": {"on_each_member's_sign": {"agree": 3, "disagree": 0}, "on_each_pair's_order": {"agree": 3, "disagree": 0}, "mean_difference": -0.0833, "mean_absolute_difference_as_percent_of_the_mean_size": 0.7, "mean_absolute_difference_in_changes_between_members_as_percent_of_their_mean_size": 2.9}, "r²SCAN-D4 against ωB97M-V": {"on_each_member's_sign": {"agree": 3, "disagree": 0}, "on_each_pair's_order": {"agree": 3, "disagree": 0}, "mean_difference": -0.14, "mean_absolute_difference_as_percent_of_the_mean_size": 1.2, "mean_absolute_difference_in_changes_between_members_as_percent_of_their_mean_size": 2.9}, "B2GP-PLYP-D3(BJ) against ωB97M-V": {"on_each_member's_sign": {"agree": 3, "disagree": 0}, "on_each_pair's_order": {"agree": 3, "disagree": 0}, "mean_difference": -0.103, "mean_absolute_difference_as_percent_of_the_mean_size": 0.9, "mean_absolute_difference_in_changes_between_members_as_percent_of_their_mean_size": 3.6}, "CCSD(T) against ωB97M-V": {"on_each_member's_sign": {"agree": 3, "disagree": 0}, "on_each_pair's_order": {"agree": 3, "disagree": 0}, "mean_difference": 0.00667, "mean_absolute_difference_as_percent_of_the_mean_size": 0.2, "mean_absolute_difference_in_changes_between_members_as_percent_of_their_mean_size": 2.5}}}, {"quantity": "the threshold at 0 K of dissociative attachment, with the electron on what remains, in eV", "methods_and_checks": ["A threshold is the least energy that an electron has to bring for the parts at rest, with no barrier or resonance calculated, and a negative one means that the step gives out energy. Single points in PySCF, in a triple-zeta basis with diffuse functions (quadruple zeta for CCSD(T)), on ωB97X-D3(BJ) structures, with a shared spin–orbit shift and, unless the value is vertical, zero-point energy. A member may never have been made. Each ion has the lowest form that any start reached. Other isomers weren't searched for, and may lie lower. Thresholds of attachment aren't checked against measurements."], "members": [{"member": "e⁻ + CH2ClI → CHClI⁻ + H (X = H)", "ωB97M-V": 2.42, "PBE0-D3(BJ)": 2.39, "r²SCAN-D4": 2.31, "B2GP-PLYP-D3(BJ)": 2.41, "CCSD(T)": 2.38}, {"member": "e⁻ + CF2ClI → CFClI⁻ + F (X = F)", "ωB97M-V": 2.55, "PBE0-D3(BJ)": 2.51, "r²SCAN-D4": 2.41, "B2GP-PLYP-D3(BJ)": 2.47, "CCSD(T)": 2.46}, {"member": "e⁻ + CClBr2I → CClBrI⁻ + Br (X = Br)", "ωB97M-V": -0.05, "PBE0-D3(BJ)": 0.01, "r²SCAN-D4": -0.17, "B2GP-PLYP-D3(BJ)": 0.01, "CCSD(T)": -0.1}], "agreement": {"margin": 0.05, "all methods": {"on_each_member's_sign": {"agree": 2, "disagree": 0, "too_close_to_tell": 1}, "on_each_pair's_order": {"agree": 3, "disagree": 0}}, "PBE0-D3(BJ) against ωB97M-V": {"on_each_member's_sign": {"agree": 2, "disagree": 0, "too_close_to_tell": 1}, "on_each_pair's_order": {"agree": 3, "disagree": 0}, "mean_difference": -0.00333, "mean_absolute_difference_as_percent_of_the_mean_size": 2.6, "mean_absolute_difference_in_changes_between_members_as_percent_of_their_mean_size": 3.8}, "r²SCAN-D4 against ωB97M-V": {"on_each_member's_sign": {"agree": 2, "disagree": 0, "too_close_to_tell": 1}, "on_each_pair's_order": {"agree": 3, "disagree": 0}, "mean_difference": -0.123, "mean_absolute_difference_as_percent_of_the_mean_size": 7.4, "mean_absolute_difference_in_changes_between_members_as_percent_of_their_mean_size": 1.2}, "B2GP-PLYP-D3(BJ) against ωB97M-V": {"on_each_member's_sign": {"agree": 2, "disagree": 0, "too_close_to_tell": 1}, "on_each_pair's_order": {"agree": 3, "disagree": 0}, "mean_difference": -0.01, "mean_absolute_difference_as_percent_of_the_mean_size": 3.0, "mean_absolute_difference_in_changes_between_members_as_percent_of_their_mean_size": 5.4}, "CCSD(T) against ωB97M-V": {"on_each_member's_sign": {"agree": 2, "disagree": 0, "too_close_to_tell": 1}, "on_each_pair's_order": {"agree": 3, "disagree": 0}, "mean_difference": -0.06, "mean_absolute_difference_as_percent_of_the_mean_size": 3.6, "mean_absolute_difference_in_changes_between_members_as_percent_of_their_mean_size": 1.9}}}]}